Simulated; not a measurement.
{"formula": "V2CAs", "space_group": "P6_3/mmc", "property": "sound speeds, the Debye temperature, and rough estimates of the thermal conductivity", "method": {"name": "Christoffel's equation for sound, starting from the crystal as relaxed in revPBE", "program": "dft", "run_in": "revPBE", "by_quantity": ["Debye temperature, longitudinal speed of sound, transverse speed of sound: revPBE, from the elastic constants"], "in_general": "The elastic constants, from strained cells in the ground state's own method, give the speeds and the Debye temperature. Cahill's model gives the conductivity of a glass, and Slack's formula a rough one for the crystal, with no scattering calculated and the anharmonicity guessed from Poisson's ratio. In our test on 51 measured crystals, with r²SCAN's elastic constants, Slack's was typically off by a factor of 2.6, either way. The ground state's own program gives the stresses. Our own scripts fit the elastic constants to them, and apply the published formulas."}, "values": {"longitudinal_sound_speed_of_a_polycrystal_in_km/s": 7.24, "shear_sound_speed_of_a_polycrystal_in_km/s": 4.13, "Debye_mean_of_the_sound_speeds_in_km/s": 4.55, "highest_sound_speed_in_any_direction_in_km/s": 7.65, "lowest_sound_speed_in_any_direction_in_km/s": 3.46, "acoustic_impedance_of_a_polycrystal_in_MRayl": 47.0, "Debye_temperature_from_the_elastic_constants_in_K": 591, "least_lattice_thermal_conductivity_at_300_K_by_Cahill's_model_in_W/(m_K)": 1.3, "lattice_thermal_conductivity_at_300_K_by_Slack's_formula_in_W/(m_K)": null}, "structure": {"cell": {"a": 3.121, "c": 11.458}, "sites": [["V", "4f", "1/3", "2/3", 0.5907], ["C", "2a", 0, 0, 0], ["As", "2c", "1/3", "2/3", 0.25]], "relaxed_in": "revPBE", "starting_structure": "a calculated one from the Materials Project"}, "notes_on_the_results": {"notes": ["Sound, from the elastic constants by the DFT code's revPBE: in a polycrystal 7.24 km/s lengthwise and 4.13 in shear, from a bulk modulus of 193 GPa, a shear modulus of 110 GPa and a density of 6.49 g/cm³. Its acoustic impedance is 47.0 MRayl.", "The three waves' speeds in km/s are 6.92, 4.84 and 3.95 along a; 6.80, 4.84 and 4.84 along c. Over all directions they range from 3.46 to 7.65.", "Debye temperature: 591 K, from a mean speed of 4.55 km/s, which is over the single crystal's directions and weights the slowest waves most.", "Cahill's model gives 1.30 W/(m K) at 300 K for the conductivity that its lattice would have as a glass, which is roughly the least that it could have.", "In revPBE it is a metal, whose electrons carry and scatter heat, so Slack's estimate is left out."]}, "run_times": {"this_calculation": ["revPBE relaxation in a fixed cell for the elastic constants, 4 runs (8 atoms, 2,904 k-points): from 16 s (3 steps) to 69 s (4 steps) on 16 vCPUs, summing to 2.9 min."]}}